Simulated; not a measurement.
{"formula": "VO2", "space_group": "P-1", "property": "altermagnetism and spin splitting", "method": {"name": "r²SCAN+U (U = 1 eV on V)", "program": "dft", "known_error": "Its classing of a given order agreed with a second analysis for all 137 antiferromagnets in our tests, so it is as sure as the calculated order and structure."}, "notes": ["The remaining notes are on the crystal's structure and ground state.", "In our tests on oxides, the gap in r²SCAN with a U missed measured ones by 0.5 eV on average, and was about as often too wide as too narrow.", "r²SCAN+U can choose the wrong magnetic order, or give one to a crystal that really has none."], "caution": "The crystal's structure or ground state is in some doubt; see the notes after the results.", "values": {"is_altermagnet": false, "largest_spin_moment_within_a_sphere_μB": 1.42}, "structure": {"cell": {"a": 4.871, "b": 5.202, "c": 5.893, "alpha": 90.4, "beta": 72.68, "gamma": 81.96}, "sites": [["V", "2i", 0.0187, 0.2447, 0.3624], ["V", "2i", 0.36, 0.1929, 0.7783], ["O", "2i", 0.2098, 0.3853, 0.5842], ["O", "2i", 0.2324, 0.9114, 0.7907], ["O", "2i", 0.2593, 0.8814, 0.3419], ["O", "2i", 0.2585, 0.3275, 0.0594]], "relaxed_in": "r²SCAN+U (U = 1 eV on V)", "starting_structure": "a calculated one from the Alexandria database"}, "ground_state": {"method": "r²SCAN+U", "program": "dft", "energy_above_hull_meV_per_atom": 30, "magnetic_order": "antiferromagnetic"}, "notes_on_the_results": {"notes": ["In the calculated order, spins are opposed in all of the V1–V1 pairs at 3.03 Å and in all at 3.06 Å. An element's sites are numbered as they come in the structure. The real crystal's pattern can be another.", "It isn't an altermagnet, since a translation takes one spin's atoms to the other's, which makes the two spins' bands the same at every k-point. None of the orders that were searched is one.", "The remaining notes are on the crystal's structure and ground state.", "The crystal lies 30 meV per atom above another structure of this formula, one from our own calculations in space group P2_1/c.", "Another structure of this formula, a measured one (COD 3000344) in space group P2_1/c, lies 21 meV per atom below the crystal."]}}